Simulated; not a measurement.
{"formula": "C2H5Cu2N5O5S", "space_group": "P2_1/c", "property": "relaxed structure and formation energy", "method": {"name": "r²SCAN+rVV10", "program": "dft", "known_error": "On molecular and organic crystals with hydrogen in our tests, none with a Hubbard U, it put 14 formation energies 0.1 eV per atom below their measured enthalpies, and made volumes 5% too small, on average. Its competing phases and elements may have used any of our builds. Put on one zero, their energies agreed within 0.13 meV per atom in nine of ten, but about one magnetic run in fifty ended in another state."}, "notes": ["The hull is built from a list of measured and predicted phases of these elements, in the same method. Most of those were relaxed by a learned potential and then loosely by DFT, which in a few left the potential's cell as it was.", "In our tests the cohesive energies of 22 transition metals missed by 0.4 eV per atom on average, and a compound carries its elements' errors in proportion.", "The formation energy leaves out zero-point energy, which matters with so much hydrogen, and in our tests those of compounds rich in N–H bonds lay 0.06 to 0.19 eV per atom below their measured enthalpies.", "An organic compound can lie far above the hull and still keep, since its bonds change only over high barriers.", "The groups are judged by their atoms' distances, and leave out bonds to metals.", "A label such as Cu1 counts that element's sites, in the structure's order.", "The formation energy is relative to fcc Cu, graphite, O₂ molecules, N₂ molecules, H₂ molecules and orthorhombic S₈.", "Our list of phases has no other structure of this formula, so none was compared.", "r²SCAN binds monovalent Cu in oxides too weakly against divalent Cu and the metal, by about 0.1 eV for each Cu atom in our test against measurement. So it makes Cu₂O unstable against CuO and Cu, though the real one is stable.", "Without a U, the gap in r²SCAN+rVV10 of a compound with moments on an open d shell can be several times too narrow.", "r²SCAN+rVV10 can choose the wrong magnetic order, or give one to a crystal that really has none."], "structure": {"cell": {"a": 8.03, "b": 12.109, "c": 9.255, "beta": 123.43}, "sites": [["Cu", "4e", 0.0679, 0.1069, 0.0952], ["Cu", "4e", 0.1767, 0.0361, 0.7889], ["C", "4e", 0.0621, 0.6682, 0.0554], ["C", "4e", 0.1517, 0.2391, 0.404], ["O", "4e", 0.0037, 0.5411, 0.6308], ["O", "4e", 0.3274, 0.055, 0.6838], ["O", "4e", 0.359, 0.5885, 0.5398], ["O", "4e", 0.3844, 0.6153, 0.8121], ["O", "4e", 0.3964, 0.0703, 0.2162], ["N", "4e", 0.0585, 0.6049, 0.1709], ["N", "4e", 0.0699, 0.2474, 0.9967], ["N", "4e", 0.0793, 0.1526, 0.3018], ["N", "4e", 0.1708, 0.6507, 0.9857], ["N", "4e", 0.2895, 0.1872, 0.9123], ["H", "4e", 0.1324, 0.5751, 0.7201], ["H", "4e", 0.216, 0.721, 0.9574], ["H", "4e", 0.2822, 0.5947, 0.0499], ["H", "4e", 0.3702, 0.2216, 0.8695], ["H", "4e", 0.3838, 0.1588, 0.0369], ["S", "4e", 0.4479, 0.5482, 0.7189]], "relaxed_in": "r²SCAN+rVV10", "before_relaxation": {"source": "a measured one from the Crystallography Open Database", "space_group": "P2_1/c", "cell": {"a": 8.093, "b": 12.273, "c": 9.364, "beta": 123.5}, "sites": [["Cu", "4e", 0.0687, 0.1063, 0.0922], ["Cu", "4e", 0.1764, 0.0345, 0.7912], ["C", "4e", 0.058, 0.6679, 0.0566], ["C", "4e", 0.1471, 0.2396, 0.3981], ["O", "4e", 0.0026, 0.5395, 0.6307], ["O", "4e", 0.3297, 0.0501, 0.6899], ["O", "4e", 0.3613, 0.5868, 0.5425], ["O", "4e", 0.3871, 0.6135, 0.8075], ["O", "4e", 0.3912, 0.0684, 0.2125], ["N", "4e", 0.0585, 0.6069, 0.1733], ["N", "4e", 0.071, 0.2475, 0.994], ["N", "4e", 0.078, 0.1557, 0.2978], ["N", "4e", 0.159, 0.6467, 0.9831], ["N", "4e", 0.2848, 0.1864, 0.9052], ["H", "4e", 0.112, 0.564, 0.7], ["H", "4e", 0.1507, 0.6907, 0.9079], ["H", "4e", 0.2317, 0.5893, 0.0117], ["H", "4e", 0.324, 0.208, 0.841], ["H", "4e", 0.379, 0.169, 0.008], ["S", "4e", 0.4486, 0.5462, 0.7173]]}}, "values": {"formation_energy_eV_per_atom": -0.594, "energy_above_hull_meV_per_atom": 139, "cohesive_energy_eV_per_atom": 4.43, "band_gap_eV": 1.36, "gap_is_direct": false, "least_direct_gap_eV": 1.41, "density_g_per_cm3": 2.99, "volume_Å3_per_atom": 9.39, "magnetic_order": "antiferromagnetic", "kind_of_order_is_decided_in_this_method": true, "net_moment_μB_per_formula_unit": 0.0, "covalent_groups_of_non_metals_per_formula_unit": {"C2H4N5": 1, "OH": 1, "SO4": 1}, "dimensions_of_bonding": 3, "is_polar": false, "nearest_neighbours_Å": {"O–H": 0.99, "N–H": 1.01, "C–N": 1.31, "O–S": 1.47, "Cu–N": 1.93, "Cu–O": 1.94}, "neighbours": {"Cu1": "2 N at 1.93 and 1.94 Å and 3 O (1 at 1.94, 1 at 2.00 and 1 at 2.27 Å) [CuN₂O₃ square pyramid]", "Cu2": "3 O (1 at 1.94, 1 at 1.96 and 1 at 2.46 Å) and 2 N at 1.97 and 2.08 Å [distorted CuO₃N₂ square pyramid]", "C1 and C2": "3 N at 1.31 to 1.39 Å", "O1": "1 H at 0.99 Å and 3 Cu (1 at 1.94, 1 at 1.96 and 1 at 2.00 Å)", "O2": "1 S at 1.51 Å and 1 Cu at 1.94 Å (S–O–Cu 124°)", "O3 and O5": "1 S at 1.48 to 1.49 Å and 1 Cu at 2.27 to 2.46 Å (S–O–Cu 116 to 122°)", "O4": "1 S at 1.47 Å", "N1 and N3": "1 C at 1.31 to 1.33 Å, 1 N at 1.39 Å (C–N–N 106°) and 1 Cu at 1.94 to 1.97 Å", "N2": "2 C at 1.35 and 1.36 Å (104° apart) and 1 Cu at 1.93 Å", "N4": "2 H at 1.01 Å (113° apart) and 1 C at 1.36 Å", "N5": "2 H at 1.02 and 1.03 Å (110° apart), 1 C at 1.39 Å and 1 Cu at 2.08 Å (C–N–Cu 116°)", "H1": "1 O at 0.99 Å, facing 1 O at 1.78 Å (O–H···O 155°)", "H2": "1 N at 1.01 Å, facing 1 O at 2.50 Å (N–H···O 150°)", "H3": "1 N at 1.01 Å, facing 1 O at 2.11 Å (N–H···O 137°)", "H4": "1 N at 1.02 Å, facing 1 O at 2.96 Å (N–H···O 140°, beyond van der Waals contact)", "H5": "1 N at 1.03 Å, facing 1 O at 1.93 Å (N–H···O 144°)", "S": "4 O at 1.47 to 1.51 Å"}, "shortest_distances_of_other_pairs_Å": {"Cu–Cu": 2.98}, "lowest_mixture_of_other_formulas": [{"formula": "NH4HCO3", "space_group": "Pccn", "share_of_atoms": 0.5, "formation_energy_eV_per_atom": -0.965, "structure_is_from": "the Materials Project"}, {"formula": "N2", "space_group": "P4_2/mnm", "share_of_atoms": 0.2, "formation_energy_eV_per_atom": -0.047, "structure_is_from": "the Materials Project"}, {"formula": "CO2", "space_group": "Pa-3", "share_of_atoms": 0.15, "formation_energy_eV_per_atom": -1.384, "structure_is_from": "the Materials Project"}, {"formula": "Cu3S2", "space_group": "P-42_1m", "share_of_atoms": 0.125, "formation_energy_eV_per_atom": -0.267, "structure_is_by_analogy": true}, {"formula": "Cu", "share_of_atoms": 0.025}], "energy_above_that_mixture_meV_per_atom": 139}, "measured": ["Measured at 293 K: a = 8.093 Å, b = 12.273 Å, c = 9.364 Å and β = 123.50° (Zhang et al., Crystal Growth & Design, 2008; COD 4503752). The relaxed volume is 3.2% smaller. In the measured cell, the relaxed fractional coordinates put every atom but H within 0.10 Å of its measured place, and every H within 0.61 Å. A measured place of H is often rough, above all where it was found with X-rays, which hardly see H and put it too near the atom that it is bonded to.", "Measured: volume 9.69 Å³/atom (293 K, diffraction)."], "notes_on_the_results": {"notes": ["DFT reaches this structure both by itself and after a learned potential has taken the relaxation's first steps. No distortion of lower symmetry was looked for, except any that an order of spins or orbitals brings, so the crystal may be unstable against one.", "Through its 3 O and 2 N, Cu1 shares an edge with 1 Cu, and corners with 2 Cu (Cu–O–Cu 111 to 124°), 3 C and 1 S. Through its 3 O and 2 N, Cu2 shares corners with 2 Cu (Cu–O–Cu 111 to 124°), 2 C and 2 S. Through its 3 N, C1 shares corners with 2 Cu and 1 C (C–N–C 104°). Through its 3 N, C2 shares corners with 3 Cu and 1 C (C–N–C 104°). Through its 4 O, S shares corners with 3 Cu.", "The relaxed crystal is itself among the listed phases, and the Materials Project or the COD lists a sample in its space group.", "The band gap is indirect, from the zone-boundary point k = (0.5, 0, −0.5) to Γ. The least direct gap lies at a point near k = (0.21, 0, 0.16). Here k is in the reciprocal axes of the conventional cell."]}, "run_times": {"relaxation_and_ground_state": ["The learned potential PET-MAD, first guess at the structure, which DFT may not use (80 atoms): 27 s on 4 vCPUs (Intel Xeon).", "r²SCAN+rVV10 single point, 62 runs: from 11 s (80 atoms, 20 k-points, light settings) to 3.0 min (80 atoms, 60 k-points, spin-polarised) on 16 vCPUs, summing to 39 min.", "r²SCAN+rVV10 relaxation, 4 runs (80 atoms, spin-polarised): from 53 s (12 k-points, 9 steps) to 2.1 min (24 k-points, 12 steps) on 16 vCPUs, summing to 5.0 min.", "r²SCAN+rVV10 single point with band energies, 3 runs (80 atoms, 48 k-points, spin-polarised): from 2.0 min (bands at 69 k-points) to 3.2 min (bands at 10 k-points) on 16 vCPUs, summing to 7.4 min.", "Together these used 14 vCPU-hours."]}}